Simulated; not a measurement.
{"formula": "CoRu7", "space_group": "P-6m2", "property": "magnetocrystalline anisotropy and orbital moments", "method": {"name": "r²SCAN with spin–orbit coupling, in the projected form, by second variation, summed by tetrahedra", "program": "dft", "known_error": "On 20 ferromagnetic metals in our tests, given their measured structures and orders, it had the measured easy direction for 16 and the anisotropy constant within a factor of two for 10, but another order can reverse its sign. r²SCAN has no unique form for spins that can tilt. On 60 random magnets with small cells, in the DFT code but with smearing, older PAW data and coarser k-meshes, the spin–orbit part in its multicollinear form, which we trust less, differed from the projected form's by a median of 21%, and had the other sign for 6. In the projected form, second variation came within 10% of self-consistent runs for 56 of the 58 of those that had both."}, "notes": ["The anisotropy is for 0 K, and includes the dipolar energy. We haven't tested the orbital moments against measurements.", "An element's sites are numbered as they come in the structure.", "The remaining notes are on the crystal's structure and ground state.", "r²SCAN puts the magnetic metals Cr, Fe and Co too low in energy beside many of their compounds, so one that has been made can seem unstable, most of all where that element is among its competing phases.", "r²SCAN can give a metal moments that are too large, or that the real one lacks, and can choose the wrong order."], "caution": "The crystal's structure or ground state is in some doubt; see the notes after the results.", "structure": {"cell": {"a": 5.368, "c": 4.224}, "sites": [["Co", "1a", 0, 0, 0], ["Ru", "1d", "1/3", "2/3", 0.5], ["Ru", "3j", 0.5001, 0.4999, 0], ["Ru", "3k", 0.838, 0.162, 0.5]], "relaxed_in": "r²SCAN", "starting_structure": "an ordered model of a disordered alloy, made by putting other elements into a structure from the Materials Project or the Crystallography Open Database and relaxing it with the learned potential PET-OMat"}, "values": {"anisotropy_constant_MJ_per_m3": 0.1, "anisotropy_energy_meV_per_magnetic_atom": 0.067, "easy_axis": "a", "hard_axis": "[120]", "direction_is_clear_of_the_k_point_error": true, "orbital_moments_μB": {"spins along a": {"Co": 0.062, "Ru2": 0.001, "Ru3": -0.003}, "spins along c": {"Co": 0.07, "Ru2": 0.004, "Ru3": -0.001}}}, "ground_state": {"method": "r²SCAN", "program": "dft", "energy_above_hull_meV_per_atom": 77, "magnetic_order": "antiferromagnetic"}, "notes_on_the_results": {"notes": ["In the calculated order, spins are parallel out to 4.22 Å, and opposed in 2/3 of the Co–Co pairs at 5.37 Å and in 2/3 at 6.83 Å. The real crystal's pattern can be another.", "Spin–orbit coupling is added to the collinear state by second variation. In r²SCAN the spin moments within atomic spheres are Co ±1.47; Ru3 ±0.04 and ±0.01 μB.", "The easiest direction is a. Spins along c cost 0.067 meV per magnetic atom more, and along [120], the hardest, 0.102. The barrier between the first two is K = 0.102 MJ/m³, to within about 0.023 from the k-points and how they are summed. The order has less symmetry than the crystal, and this is for the domain whose spins are reversed by the shortest step along [110] and kept by that along a.", "In meV per magnetic atom, the energy along c less that along a is made of +0.064 from spin–orbit coupling in second variation with smearing, +0.007 from removing the smearing and −0.003 from the dipolar fields between the atoms (without a sample's shape). Half the change in each element's spin–orbit energy is Co −0.006, Ru +0.067. That splits what two elements cause together equally between them, and would add up to the first part if second order were exact.", "Orbital moments are means over a site's atoms, projected on orthogonalised (Löwdin) atomic orbitals, in second variation, and positive where parallel to the atom's spin.", "The dipolar part is summed over the spin density of the run without spin–orbit coupling. It leaves out each atom's field on itself, taking an atom to be all the points that lie nearest to it.", "In its projected form, r²SCAN sees the spin density only along the direction that is being tested, so a tilt of the spins away from that direction has no exchange field.", "The finest k-mesh has 1,728 points. The directions' energies are summed on it by tetrahedra, which have no smearing but converge more slowly with the k-mesh. The density, the spin and orbital moments and the elements' shares have a Gaussian smearing of 0.1 eV. The PAW data and the cutoff, of 561 eV, are the defaults of the DFT code.", "The remaining notes are on the crystal's structure and ground state.", "A non-collinear magnetic order, of which none was calculated, is likely to be lower."]}, "run_times": {"this_property": ["r²SCAN single point (16 atoms, 216 k-points, spin-polarised): 46 s on 8 vCPUs (Intel Xeon).", "NumPy and SciPy, dipolar sum over the spin density: 5 s on 8 vCPUs (Intel Xeon).", "r²SCAN single point with force-theorem magnetic anisotropy, continued from the converged state (16 atoms, 216 k-points, 1,728-point k-mesh for the non-self-consistent bands, spin-polarised): 23 min on 8 vCPUs (Intel Xeon).", "Together these used 3.1 vCPU-hours."]}}